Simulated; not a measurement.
{"formula": "ZnMn2O4", "space_group": "I4_1/amd", "property": "altermagnetism and spin splitting", "method": {"name": "r²SCAN+U (U = 1.7 eV on Mn)", "program": "dft", "known_error": "Its classing of a given order agreed with a second analysis for all 137 antiferromagnets in our tests, and r²SCAN overstated the largest splitting by 40% in the one metal that we set against photoemission (Yang et al., arXiv:2405.12575)."}, "notes": ["These values belong to the calculated collinear order, which may well not be the real one, and another order would have others.", "A mean splitting is over a k-mesh with points where symmetry allows no splitting, which in our tests made it typically 5% too low, and can hide most of a small one.", "The search can miss an order that alternates from cell to cell, which would be no altermagnet. In our tests on 166 altermagnets that such a search had put below all other sorts of order, a missed one cut that lead by over 25% in a quarter of them, and lay below the altermagnet in two.", "The remaining notes are on the crystal's structure and ground state.", "In our tests on oxides, the gap in r²SCAN with a U missed measured ones by 0.5 eV on average, and was about as often too wide as too narrow.", "r²SCAN+U can choose the wrong magnetic order, or give one to a crystal that really has none."], "caution": "The crystal's structure or ground state is in some doubt; see the notes after the results.", "structure": {"origin_choice": 2, "cell": {"a": 5.721, "c": 9.265}, "sites": [["Zn", "4a", 0, 0.75, 0.125], ["Mn", "8d", 0, 0, 0.5], ["O", "16h", 0, 0.0237, 0.2546]], "relaxed_in": "r²SCAN+U (U = 1.7 eV on Mn)", "starting_structure": "a measured one from the Crystallography Open Database"}, "values": {"is_altermagnet": true, "largest_spin_moment_within_a_sphere_μB": 3.33, "wave_type": "d", "mean_splitting_in_the_top_1_eV_of_filled_states_eV": 0.073, "mean_splitting_in_the_bottom_1_eV_of_empty_states_eV": 0.019, "largest_splitting_in_those_filled_states_eV": 0.291, "is_clearly_below_other_sorts_of_order": null}, "ground_state": {"method": "r²SCAN+U", "program": "dft", "energy_above_hull_meV_per_atom": 0, "magnetic_order": "antiferromagnetic"}, "notes_on_the_results": {"notes": ["In the calculated order, spins are opposed in all of the Mn–Mn pairs at 2.86 Å and in half at 3.08 Å. The real crystal's pattern can be another.", "It is an altermagnet, of d-wave type. No translation or inversion takes one spin's atoms to the other's, but a twofold rotation does. So the two spins' bands are split, with a sign that changes across two surfaces through Γ. Of the orders that were searched, the best that isn't an altermagnet lies 3.1 meV per Mn higher. That compares the best order of each sort on the structure and k-points of the search's rougher runs, and so leaves out what each gains by relaxing.", "The splittings leave out spin–orbit coupling, and are between each band and the same band of the other spin at its k-point. The largest splitting found in the top 1 eV of the filled states is 0.29 eV, between −0.34 and −0.05 eV from the valence top, at a point near k = (0.29, 0.29, 0.57). Bands are paired in order of energy, which understates a splitting where they cross. Here k is in the reciprocal axes of the conventional cell.", "The remaining notes are on the crystal's structure and ground state.", "In its magnetic order, a distortion strains the crystal by up to 0.4%, which is averaged out in the structure that is given."]}}